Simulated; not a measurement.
{"formula": "VO2(IO3)", "space_group": "Cc", "property": "electric field gradients and quadrupole couplings", "method": {"name": "r²SCAN+rVV10", "program": "dft", "known_error": "In our tests on 74 crystals, 83 quadrupole couplings of various elements lay typically 10% from the measured ones, and within 25% four times in five, though small ones can be far off."}, "notes": ["The gradients are for atoms at rest. Vzz is the tensor's principal value of largest size. A coupling is the size of eQVzz/h, for the isotope's tabulated quadrupole moment Q (Stone, IAEA, INDC(NDS)-0833, 2021). A site's number counts its element's sites in the structure's order.", "Spin–orbit coupling is left out, which can move the gradients at and beside I. In our tests it moved some heavy elements' by next to nothing, and Bi's in Bi₂Se₃ by over half.", "The remaining notes are on the crystal's structure and ground state.", "In our tests on thirteen oxides of pentavalent V, the gap in r²SCAN was from 13% narrower than the measured one to 30% wider, and more often wider."], "caution": "The crystal's structure or ground state is in some doubt; see the notes after the results.", "values": {"sites": {"V": {"Vzz_1e21_V_per_m2": -6.72, "asymmetry": 0.53, "isotope": "51V", "quadrupole_coupling_size_MHz": 8.45, "highest_NQR_line_MHz": 1.76}, "I": {"Vzz_1e21_V_per_m2": -58.9, "asymmetry": 0.38, "Vzz_axis": "at 45° to its shortest bond (to O)", "isotope": "127I", "quadrupole_coupling_size_MHz": 979, "highest_NQR_line_MHz": 286}, "O1": {"Vzz_1e21_V_per_m2": -6.67, "asymmetry": 0.31, "isotope": "17O", "quadrupole_coupling_size_MHz": 4.13, "highest_NQR_line_MHz": 1.22}, "O2": {"Vzz_1e21_V_per_m2": 13.2, "asymmetry": 0.44, "isotope": "17O", "quadrupole_coupling_size_MHz": 8.15, "highest_NQR_line_MHz": 2.36}, "O3": {"Vzz_1e21_V_per_m2": 12.9, "asymmetry": 0.5, "isotope": "17O", "quadrupole_coupling_size_MHz": 8.0, "highest_NQR_line_MHz": 2.3}, "O4": {"Vzz_1e21_V_per_m2": -3.01, "asymmetry": 0.58, "isotope": "17O", "quadrupole_coupling_size_MHz": 1.86, "highest_NQR_line_MHz": 0.529}, "O5": {"Vzz_1e21_V_per_m2": 13.9, "asymmetry": 0.13, "isotope": "17O", "quadrupole_coupling_size_MHz": 8.58, "highest_NQR_line_MHz": 2.57}}}, "structure": {"cell": {"a": 9.122, "b": 6.376, "c": 7.076, "beta": 112.68}, "sites": [["V", "4a", 0, -0.0047, 0], ["I", "4a", 0.0039, 0.4857, 0.2302], ["O", "4a", 0.0417, 0.0603, 0.7522], ["O", "4a", 0.0402, 0.2934, 0.052], ["O", "4a", 0.0351, 0.2954, 0.4444], ["O", "4a", 0.311, 0.497, 0.3999], ["O", "4a", 0.2944, -0.0066, 0.1232]], "relaxed_in": "r²SCAN+rVV10", "starting_structure": "a calculated one from the Alexandria database"}, "ground_state": {"method": "r²SCAN+rVV10", "program": "dft", "energy_above_hull_meV_per_atom": 33, "magnetic_order": "none"}, "notes_on_the_results": {"notes": ["By Löwdin's projections, I's p orbital along the axis of Vzz holds 1.09 electrons, and the two across it 0.83 each on average. These counts move charge from anions to cations, so they compare only between sites with like neighbours, and to about 0.03 electron. In our tests such counts followed large changes of a gradient, but not always those of about 10%.", "The remaining notes are on the crystal's structure and ground state.", "The crystal's relaxation moved far from the starting structure.", "The crystal's strongest bonds, judged by their lengths, formed chains before its relaxation, and now form a three-dimensional network."]}, "run_times": {"this_property": ["r²SCAN+rVV10 single point with electric field gradients (14 atoms, 192 k-points): 19 s on 16 vCPUs (Intel Xeon).", "r²SCAN+rVV10 single point (14 atoms, 192 k-points): 29 s on 16 vCPUs (Intel Xeon).", "Together these used 13 vCPU-minutes."]}}